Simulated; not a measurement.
{"formula": "ZnSeBr", "space_group": "P2/m", "property": "band gap", "method": {"name": "HSE06, without phonons or spin–orbit coupling, but for the values that name the coupling", "program": "dft", "known_error": "In our tests on 150 semiconductors to which it gave 1 to 4 eV, HSE06 missed the measured gap by 0.3 eV on average, and was up to about 1 eV too narrow in ionic ones."}, "notes": ["HSE06's band edges were sought on its k-mesh, at points where the ground state's bands lie at or near their edges, and where its own levels pointed to a narrower gap. So a place that symmetry doesn't fix is usually taken from those bands, and is only rough.", "Coordinates of k are in the reciprocal axes of the conventional cell."], "structure": {"cell": {"a": 6, "b": 3.92, "c": 6.846, "beta": 103.63}, "sites": [["Zn", "2m", 0.1095, 0, 0.3018], ["Se", "2n", 0.185, 0.5, 0.1147], ["Br", "2m", 0.2919, 0, 0.6604]], "relaxed_in": "r²SCAN+rVV10", "starting_structure": "a calculated one from the Alexandria database"}, "values": {"band_gap_eV": 2.53, "gap_type": "indirect", "valence_top_at": "zone-boundary point k = (0, 0, 0.5)", "conduction_bottom_at": "near k = (0.24, 0, 0.16)", "least_direct_gap_eV": 2.64, "least_direct_gap_at": "near k = (0.22, 0, 0.2)", "band_gap_with_spin_orbit_eV": 2.52}, "ground_state": {"method": "r²SCAN+rVV10", "program": "dft", "energy_above_hull_meV_per_atom": 47, "band_gap_eV": 1.84, "magnetic_order": "none"}, "notes_on_the_results": {"notes": ["The gap with spin–orbit coupling is HSE06's, less the 0.01 eV that the coupling takes from the gap in r²SCAN on this structure.", "The remaining notes are on the crystal's structure and ground state.", "The crystal's relaxation began in space group P-1 with 6 atoms in the primitive cell, and ended within 0.03 Å of the higher symmetry of space group P2/m."]}, "run_times": {"this_property": ["HSE06 single point with band energies (6 atoms, 64 k-points, bands at 2 k-points): 13 s on 16 vCPUs (Intel Xeon).", "r²SCAN single point, 2 runs (6 atoms): 4 s (60 k-points) and 12 s (240 k-points) on 4 vCPUs (Intel Xeon).", "r²SCAN single point with band energies, 2 runs (6 atoms, 60 k-points): 6 s (bands at 38 k-points) and 12 s (bands at 215 k-points) on 4 vCPUs (Intel Xeon).", "r²SCAN+SOC single point with band energies (6 atoms, 60 k-points, with a search for the band edges over many further k-points): 8 s on 16 vCPUs (Intel Xeon).", "Together these used 7.9 vCPU-minutes.", "Of these, the runs added for a study of the band edges with spin–orbit coupling (methods run: r²SCAN, r²SCAN+SOC) used 4.4 vCPU-minutes.", "A calculation may also rest on runs that weren't added for it."]}}